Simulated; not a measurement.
{"formula": "CaCrF5", "space_group": "C2/c", "property": "vacancy", "of": {"defect": "F vacancy", "site": ["F", "8f", 0.2299, 0.0219, 0.6186], "charge": 0}, "method": {"name": "r²SCAN+U (U = 1 eV on Cr) supercell, relaxed in a fixed cell", "program": "dft", "known_error": ""}, "notes": ["It is in an antiferromagnetic supercell of 84 atoms that repeats every 10.8 Å.", "With a U, the energy of elemental F has a shift that is fitted to measured formation enthalpies.", "In the compound the chemical potential of F is at most its element's, and wherever it is lower, the vacancy costs less by as much.", "Only the neutral defect was calculated, though in a crystal with a gap a charged one may cost less.", "An element's sites are numbered in the order in which the structure lists them.", "The remaining notes are on the crystal's structure and ground state.", "In our tests on five chlorides and bromides, the gap in r²SCAN with a U was up to 1.5 eV too narrow. We have tested no fluoride, whose gap may be several eV too narrow.", "r²SCAN+U can choose the wrong magnetic order, or give one to a crystal that really has none."], "values": {"formation_energy_with_its_atom_put_in_its_element_eV": 5.13, "element_as": "F₂'s fitted energy", "change_of_net_moment_muB": 1.0}, "structure": {"cell": {"a": 8.966, "b": 6.459, "c": 7.535, "beta": 114.91}, "sites": [["Ca", "4e", 0, 0.4554, 0.25], ["Cr", "4a", 0, 0, 0], ["F", "4e", 0, 0.0755, 0.25], ["F", "8f", 0.0124, 0.2933, 0.9712], ["F", "8f", 0.2299, 0.0219, 0.6186]], "relaxed_in": "r²SCAN+U (U = 1 eV on Cr)", "starting_structure": "a measured one from the Crystallography Open Database"}, "ground_state": {"method": "r²SCAN+U", "program": "dft", "energy_above_hull_meV_per_atom": 7, "magnetic_order": "antiferromagnetic"}, "notes_on_the_results": {"notes": ["Of the sites that DFT relaxed, the cheapest is F3.", "Relaxing moves the nearest atoms: 1 Cr by 0.05 Å inwards; 1 Ca by 0.11 Å outwards.", "The crystal's gap in r²SCAN+U is 3.37 eV, and the vacancy leaves 1.0 electrons in it, about 0.7 eV above the valence band, and 2.0 electrons in it, about 1.3 eV above the valence band, and 1.0 electrons in it, about 2.2 eV above the valence band.", "Taken as a simple anion's, the vacancy frees one electron. A U can hold it on single atoms, so relaxations were started with it on chosen atoms, and with none chosen. In the lowest, it goes mainly to 1 Cr at 1.9 Å from the empty site. The moment within that atom's sphere is 3.0 μB, against 2.4 in the crystal. Every start ended in that state. Other placements may be lower.", "A learned potential (PET-OMat) gave DFT its first guesses, and found no other low minimum by pushing the atoms around this vacancy. Also relaxed: F2, 0.23 eV higher (its largest move is F's 0.34 Å and its highest filled level lies about 2.0 eV above the valence band); F1, 0.61 eV higher (its largest move is F's 0.26 Å and its highest filled level lies about 1.4 eV above the valence band)."]}, "run_times": {"this_property": ["The learned potential PET-OMat, relaxations of a supercell with a vacancy (83 atoms, 3 defect positions): 2.2 min on 16 vCPUs (AMD EPYC).", "r²SCAN+U relaxation in a fixed cell, 10 runs (8 k-points, spin-polarised): from 44 s (84 atoms, 5 steps) to 4.7 min (83 atoms, 6 steps) on 16 vCPUs, summing to 31 min.", "r²SCAN+U single point (14 atoms, 48 k-points, spin-polarised): 26 s on 4 vCPUs (Intel Xeon).", "r²SCAN+U single point, 2 runs (spin-polarised): 26 s (14 atoms, 108 k-points) and 2.8 min (83 atoms, 18 k-points) on 16 vCPUs (Intel Xeon).", "Together these used 9.7 vCPU-hours.", "Its runs, timed or not, include those on the perfect crystal, but not any shared ones behind its element's energy."]}}